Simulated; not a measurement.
{"formula": "Cd2NiF6", "space_group": "P4_2/mnm", "property": "band gap", "method": {"name": "HSE06, without phonons or spin–orbit coupling", "program": "dft", "known_error": "In our tests on 44 magnetic insulators of 3d metals, HSE06 missed the measured gap, mostly an edge of absorption, by 0.7 eV on average, and was usually too wide."}, "notes": ["Whether the gap is direct is judged in the zone of the magnetic cell, which is twice as large as the crystal's primitive cell and folds its bands.", "Excitations within a partly filled d shell can absorb light far below this gap.", "The remaining notes are on the crystal's structure and ground state.", "r²SCAN+U can choose the wrong magnetic order, or give one to a crystal that really has none."], "caution": "The crystal's structure or ground state is in some doubt; see the notes after the results.", "structure": {"cell": {"a": 4.965, "c": 10.058}, "sites": [["Cd", "4e", 0, 0, 0.3342], ["Ni", "2a", 0, 0, 0], ["F", "4f", 0.2868, 0.2868, 0], ["F", "8j", 0.3136, 0.3136, 0.347]], "relaxed_in": "r²SCAN+U (U = 2.4 eV on Ni)", "starting_structure": "a calculated one from the Alexandria database"}, "values": {"band_gap_eV": 4.55, "gap_type": "direct", "least_direct_gap_eV": 4.55, "sizes_of_the_largest_moments_within_atomic_spheres_μB": {"Ni": 1.77}}, "ground_state": {"method": "r²SCAN+U", "program": "dft", "energy_above_hull_meV_per_atom": 41, "band_gap_eV": 3.47, "magnetic_order": "antiferromagnetic", "kind_of_order_is_decided_in_this_method": false}, "notes_on_the_results": {"notes": ["The remaining notes are on the crystal's structure and ground state.", "The magnetic order is undecided, since the lowest states are too close to rank with confidence."]}, "run_times": {"this_property": ["HSE06 single point with band energies (36 atoms, 12 k-points, bands at 5 k-points, spin-polarised): 1.8 min on 32 vCPUs (Intel Xeon)."]}}